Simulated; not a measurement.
{"formula": "SrTi11O20", "space_group": "P-1", "property": "band gap", "method": {"name": "HSE06, without phonons or spin–orbit coupling", "program": "dft", "known_error": "In our tests on seven magnetic oxides of Ti or V, HSE06's gap was 0.9 to 2.2 eV wider than the measured one."}, "notes": ["Whether the gap is direct is left open, since the calculated cell is nearly 4 copies of a smaller one, whose bands it folds together.", "HSE06 can hold up moments and open a false gap in a compound that is really a metal, as many with one d electron or a mixed valence are.", "The remaining notes are on the crystal's structure and ground state.", "r²SCAN+U can choose the wrong magnetic order, or give one to a crystal that really has none.", "A U can give moments to a compound with one d electron that really has none, as it does the metal SrVO₃, and VO₂, whose ions really pair."], "structure": {"cell": {"a": 7.186, "b": 7.738, "c": 13.26, "alpha": 90.49, "beta": 92.9, "gamma": 103.87}, "sites": [["Sr", "2i", 0.0408, 0.1805, 0.2353], ["Ti", "2i", 0.1361, 0.3588, 0.7145], ["Ti", "2i", 0.1756, 0.5712, 0.072], ["Ti", "2i", 0.1766, 0.4224, 0.4863], ["Ti", "2i", 0.1912, 0.0616, 0.5688], ["Ti", "2i", 0.1843, 0.2841, 0.9184], ["Ti", "2i", 0.1857, 0.9248, 1.0007], ["Ti", "2i", 0.2013, 0.8073, 0.4206], ["Ti", "2i", 0.4623, 0.5682, 0.2911], ["Ti", "2i", 0.4832, 0.775, 0.6311], ["Ti", "2i", 0.4899, 0.0645, 0.7943], ["Ti", "2i", 0.4876, 0.7037, 0.8745], ["O", "2i", 0.0047, 0.8359, 0.5265], ["O", "2i", 0.0034, 0.321, 0.0279], ["O", "2i", 0.0044, 0.3971, 0.8267], ["O", "2i", 0.0042, 0.1202, 0.6699], ["O", "2i", 0.0022, 0.5527, 0.3976], ["O", "2i", 0.0257, 0.0445, 0.905], ["O", "2i", 0.3239, 0.6748, 0.5154], ["O", "2i", 0.3161, 0.9542, 0.6683], ["O", "2i", 0.3308, 0.8811, 0.8735], ["O", "2i", 0.3172, 0.3222, 0.6004], ["O", "2i", 0.3255, 0.5341, 0.9532], ["O", "2i", 0.3181, 0.3853, 0.3703], ["O", "2i", 0.3348, 0.1829, 0.027], ["O", "2i", 0.3383, 0.4519, 0.1697], ["O", "2i", 0.3407, 0.8256, 0.0994], ["O", "2i", 0.3343, 0.0523, 0.4517], ["O", "2i", 0.3374, 0.2569, 0.7969], ["O", "2i", 0.3457, 0.5832, 0.7348], ["O", "2i", 0.3588, 0.7643, 0.3044], ["O", "2i", 0.382, 0.1202, 0.2344]], "relaxed_in": "r²SCAN+U (U = 1.4 eV on Ti)", "starting_structure": "a calculated one from the Materials Project"}, "values": {"band_gap_eV": 1.2, "gap_type": null, "least_direct_gap_eV": null, "sizes_of_the_largest_moments_within_atomic_spheres_μB": {"Ti": 0.64}}, "ground_state": {"method": "r²SCAN+U", "program": "dft", "energy_above_hull_meV_per_atom": 4, "band_gap_eV": 0.58, "magnetic_order": "antiferromagnetic"}, "run_times": {"this_property": ["HSE06 single point with band energies (128 atoms, 4 k-points, bands at 2 k-points, spin-polarised): 17 min on 32 vCPUs (Intel Xeon)."]}}